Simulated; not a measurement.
{"series": "The ions of FeCp₂₋ₙHₙ, in the gas", "what_changes": "the number of Cp ligands that H replaces, n", "about": "These values are gathered from the members' own records, and the series may have further members that aren't given here. A pair of members is compared in the methods that have both. The methods disagree on it if two put it in opposite orders, each by more than any stated margin, and it's otherwise too close to tell if one is within that margin. Signs are counted likewise. A percentage is null where the mean size is within the margin. Agreement between methods doesn't show that they're right.", "quantities": [{"quantity": "the vertical ionisation energy, in eV", "methods_and_checks": ["Single points in PySCF, in a triple-zeta basis with diffuse functions (quadruple zeta for CCSD(T)), on ωB97X-D3(BJ) structures, with a shared spin–orbit shift and, unless the value is vertical, zero-point energy. A member may never have been made. The check that follows covers only the members that are marked as within it. On 24 measured vertical ionisation energies of transition metals' compounds (d⁰ and d¹⁰ halides and oxides, metallocenes and two carbonyls), ωB97M-V is off by a mean of 0.22 eV (2.3%), which passes the limit of 5% that was set beforehand, as do its trends."], "members": [{"member": "FeCp2", "note": "It's within the check. ωB97M-V's vertical ionisation energy is 0.33 eV (5%) below the measured value that our check had for this molecule. Either may be at fault.", "ωB97M-V": 6.55, "PBE0-D3(BJ)": 6.46, "r²SCAN-D4": 6.6, "B2GP-PLYP-D3(BJ)": 6.52}, {"member": "FeCpH", "ωB97M-V": 8.34, "PBE0-D3(BJ)": 8.03, "r²SCAN-D4": 7.82, "B2GP-PLYP-D3(BJ)": 8.18, "CCSD(T)": 8.04}, {"member": "FeH2", "ωB97M-V": 10.05, "PBE0-D3(BJ)": 9.83, "r²SCAN-D4": 9.69, "B2GP-PLYP-D3(BJ)": 9.92, "CCSD(T)": 10.03}], "agreement": {"margin": 0.05, "all methods": {"on_each_member's_sign": {"agree": 3, "disagree": 0}, "on_each_pair's_order": {"agree": 3, "disagree": 0}}, "PBE0-D3(BJ) against ωB97M-V": {"on_each_member's_sign": {"agree": 3, "disagree": 0}, "on_each_pair's_order": {"agree": 3, "disagree": 0}, "mean_difference": -0.207, "mean_absolute_difference_as_percent_of_the_mean_size": 2.5, "mean_absolute_difference_in_changes_between_members_as_percent_of_their_mean_size": 6.3}, "r²SCAN-D4 against ωB97M-V": {"on_each_member's_sign": {"agree": 3, "disagree": 0}, "on_each_pair's_order": {"agree": 3, "disagree": 0}, "mean_difference": -0.277, "mean_absolute_difference_as_percent_of_the_mean_size": 3.7, "mean_absolute_difference_in_changes_between_members_as_percent_of_their_mean_size": 16.3}, "B2GP-PLYP-D3(BJ) against ωB97M-V": {"on_each_member's_sign": {"agree": 3, "disagree": 0}, "on_each_pair's_order": {"agree": 3, "disagree": 0}, "mean_difference": -0.107, "mean_absolute_difference_as_percent_of_the_mean_size": 1.3, "mean_absolute_difference_in_changes_between_members_as_percent_of_their_mean_size": 3.7}, "CCSD(T) against ωB97M-V": {"on_each_member's_sign": {"agree": 2, "disagree": 0}, "on_each_pair's_order": {"agree": 1, "disagree": 0}, "mean_difference": -0.16, "mean_absolute_difference_as_percent_of_the_mean_size": 1.7, "mean_absolute_difference_in_changes_between_members_as_percent_of_their_mean_size": 16.4}}}, {"quantity": "the adiabatic ionisation energy, in eV", "methods_and_checks": ["Single points in PySCF, in a triple-zeta basis with diffuse functions (quadruple zeta for CCSD(T)), on ωB97X-D3(BJ) structures, with a shared spin–orbit shift and, unless the value is vertical, zero-point energy. A member may never have been made. Each ion has the lowest form that any start reached. Other isomers weren't searched for, and may lie lower. The check that follows covers only the members that are marked as within it. On 23 measured adiabatic ionisation energies of transition metals' compounds (small oxides, carbonyls, Cp compounds and three monofluorides), ωB97M-V is off by a mean of 0.22 eV (2.9%), which passes the limit of 5% that was set beforehand, as do its trends."], "members": [{"member": "FeCp2", "note": "It's within the check.", "ωB97M-V": 6.44, "PBE0-D3(BJ)": 6.36, "r²SCAN-D4": 6.5, "B2GP-PLYP-D3(BJ)": 6.45}, {"member": "FeCpH", "note": "FeCpH⁺ has 1 stretched or broken Fe–H bond (2.54 Å) and 1 new C–H contact at a bonding distance (1.11 Å). So this value isn't comparable with an intact ion's.", "ωB97M-V": 7.64, "PBE0-D3(BJ)": 7.71, "r²SCAN-D4": 7.79, "B2GP-PLYP-D3(BJ)": 7.56, "CCSD(T)": 7.94}, {"member": "FeH2", "note": "FeH2⁺ has 1 new H–H contact at a bonding distance (0.79 Å). So this value isn't comparable with an intact ion's.", "ωB97M-V": 7.61, "PBE0-D3(BJ)": 7.76, "r²SCAN-D4": 7.8, "B2GP-PLYP-D3(BJ)": 7.54, "CCSD(T)": 7.95}], "agreement": {"margin": 0.05, "all methods": {"on_each_member's_sign": {"agree": 3, "disagree": 0}, "on_each_pair's_order": {"agree": 2, "disagree": 0, "too_close_to_tell": 1}}, "PBE0-D3(BJ) against ωB97M-V": {"on_each_member's_sign": {"agree": 3, "disagree": 0}, "on_each_pair's_order": {"agree": 2, "disagree": 0, "too_close_to_tell": 1}, "mean_difference": 0.0467, "mean_absolute_difference_as_percent_of_the_mean_size": 1.4, "mean_absolute_difference_in_changes_between_members_as_percent_of_their_mean_size": 19.2}, "r²SCAN-D4 against ωB97M-V": {"on_each_member's_sign": {"agree": 3, "disagree": 0}, "on_each_pair's_order": {"agree": 2, "disagree": 0, "too_close_to_tell": 1}, "mean_difference": 0.133, "mean_absolute_difference_as_percent_of_the_mean_size": 1.8, "mean_absolute_difference_in_changes_between_members_as_percent_of_their_mean_size": 10.8}, "B2GP-PLYP-D3(BJ) against ωB97M-V": {"on_each_member's_sign": {"agree": 3, "disagree": 0}, "on_each_pair's_order": {"agree": 2, "disagree": 0, "too_close_to_tell": 1}, "mean_difference": -0.0467, "mean_absolute_difference_as_percent_of_the_mean_size": 0.7, "mean_absolute_difference_in_changes_between_members_as_percent_of_their_mean_size": 7.5}, "CCSD(T) against ωB97M-V": {"on_each_member's_sign": {"agree": 2, "disagree": 0}, "on_each_pair's_order": {"agree": 0, "disagree": 0, "too_close_to_tell": 1}, "mean_difference": 0.32, "mean_absolute_difference_as_percent_of_the_mean_size": 4.2, "mean_absolute_difference_in_changes_between_members_as_percent_of_their_mean_size": null}}}, {"quantity": "the adiabatic electron affinity, in eV", "methods_and_checks": ["Single points in PySCF, in a triple-zeta basis with diffuse functions (quadruple zeta for CCSD(T)), on ωB97X-D3(BJ) structures, with a shared spin–orbit shift and, unless the value is vertical, zero-point energy. A member may never have been made. Each ion has the lowest form that any start reached. Other isomers weren't searched for, and may lie lower. The check that follows covers only the members that are marked as within it. On 36 measured adiabatic electron affinities of transition metals' compounds (mostly oxides and carbonyls, with only two halides), ωB97M-V is off by a mean of 0.20 eV (9.8%), which passes the limit of 12% that was set beforehand, as do its trends."], "members": [{"member": "FeCp2", "note": "In ωB97M-V the anion lies above the neutral and a free electron, so it's at best metastable.", "ωB97M-V": -0.01, "PBE0-D3(BJ)": 0.01, "r²SCAN-D4": -0.5, "B2GP-PLYP-D3(BJ)": -0.43}, {"member": "FeCpH", "ωB97M-V": 0.82, "PBE0-D3(BJ)": 0.63, "r²SCAN-D4": 0.84, "B2GP-PLYP-D3(BJ)": 0.89, "CCSD(T)": 0.71}, {"member": "FeH2", "note": "It's within the check. In the reference determinant of B2GP-PLYP-D3(BJ), FeH2⁻ is a mixture of spins (⟨S²⟩ is 4.29, against 3.75 for a pure quartet), which makes B2GP-PLYP-D3(BJ) less sure.", "ωB97M-V": 1.08, "PBE0-D3(BJ)": 0.95, "r²SCAN-D4": 1.26, "B2GP-PLYP-D3(BJ)": 0.63, "CCSD(T)": 0.87}], "agreement": {"margin": 0.05, "all methods": {"on_each_member's_sign": {"agree": 2, "disagree": 0, "too_close_to_tell": 1}, "on_each_pair's_order": {"agree": 2, "disagree": 1}}, "PBE0-D3(BJ) against ωB97M-V": {"on_each_member's_sign": {"agree": 2, "disagree": 0, "too_close_to_tell": 1}, "on_each_pair's_order": {"agree": 3, "disagree": 0}, "mean_difference": -0.1, "mean_absolute_difference_as_percent_of_the_mean_size": 17.8, "mean_absolute_difference_in_changes_between_members_as_percent_of_their_mean_size": 19.3}, "r²SCAN-D4 against ωB97M-V": {"on_each_member's_sign": {"agree": 2, "disagree": 0, "too_close_to_tell": 1}, "on_each_pair's_order": {"agree": 3, "disagree": 0}, "mean_difference": -0.0967, "mean_absolute_difference_as_percent_of_the_mean_size": 36.1, "mean_absolute_difference_in_changes_between_members_as_percent_of_their_mean_size": 61.5}, "B2GP-PLYP-D3(BJ) against ωB97M-V": {"on_each_member's_sign": {"agree": 2, "disagree": 0, "too_close_to_tell": 1}, "on_each_pair's_order": {"agree": 2, "disagree": 1}, "mean_difference": -0.267, "mean_absolute_difference_as_percent_of_the_mean_size": 49.2, "mean_absolute_difference_in_changes_between_members_as_percent_of_their_mean_size": 47.7}, "CCSD(T) against ωB97M-V": {"on_each_member's_sign": {"agree": 2, "disagree": 0}, "on_each_pair's_order": {"agree": 1, "disagree": 0}, "mean_difference": -0.16, "mean_absolute_difference_as_percent_of_the_mean_size": 16.8, "mean_absolute_difference_in_changes_between_members_as_percent_of_their_mean_size": 38.5}}}, {"quantity": "the peak of the total cross section for ionisation by electrons, in Å²", "methods_and_checks": ["The binary-encounter-Bethe (BEB) model, on PySCF's Hartree–Fock orbitals with its threshold moved to DFT's ionisation energy, or on G₀W₀'s levels from ωB97X-D3(BJ). Both have core potentials beyond Ne. On 1 measured peak cross section of a transition metal's compound, BEB on Hartree–Fock's levels is off by 0.30 Å² (2.0%), but that is too few to judge."], "members": [{"member": "FeCp2", "BEB on Hartree–Fock's levels": 25.6, "BEB on G₀W₀'s levels": 29.2}, {"member": "FeCpH", "BEB on Hartree–Fock's levels": 14.1, "BEB on G₀W₀'s levels": 15.6}, {"member": "FeH2", "BEB on Hartree–Fock's levels": 4.54, "BEB on G₀W₀'s levels": 4.87}], "agreement": {"BEB on G₀W₀'s levels against BEB on Hartree–Fock's levels": {"on_each_member's_sign": {"agree": 3, "disagree": 0}, "on_each_pair's_order": {"agree": 3, "disagree": 0}, "mean_difference": 1.81, "mean_absolute_difference_as_percent_of_the_mean_size": 12.3, "mean_absolute_difference_in_changes_between_members_as_percent_of_their_mean_size": 15.5}}}, {"quantity": "the mean static electronic polarisability, in Å³", "methods_and_checks": ["ωB97M-V without its VV10 term, in PySCF, with all electrons in x2c-TZVPPall and diffuse functions. The polarisability is the electronic part alone, from the dipole in small static fields. The check that follows covers only the members that are marked as within it. On 16 measured polarisabilities (of hydrides, halides, three metallocenes and OsO4), ωB97M-V is off by a mean of 0.31 Å³ (3.6%), which passes the limit of 6% that was set beforehand, as do its trends."], "members": [{"member": "FeCp2", "note": "It's within the check.", "ωB97M-V": 18.0}, {"member": "FeCpH", "ωB97M-V": 12.0}, {"member": "FeH2", "ωB97M-V": 5.07}]}]}